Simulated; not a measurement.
{"formula": "In5Ga2Bi2", "space_group": "Cmce", "property": "optical response and colour of a metal", "method": {"name": "r²SCAN+rVV10", "program": "dft", "known_error": "In our tests on 21 metals, its reflectance near 633 nm missed the measured one by 4 percentage points in the median, but by 19 to 28 in copper, TiN and AuAl₂, and in an earlier test by 38 in VN."}, "notes": ["The spectrum is that of independent particles, without local fields or spin–orbit coupling. The free electrons' damping isn't calculated, but taken as 0.1 eV. The transitions between bands are smeared by 0.1 eV, and their lifetimes, which would smooth peaks and dips, are left out.", "A reflectance is a flat surface's at normal incidence, and the colour is that of its mirror reflection in daylight. They and ε are means over polarisations. The film is free-standing and has that mean ε, and the sunlight is AM1.5G. The sphere is far smaller than the wavelength, and a value for a range is a mean over photon energy.", "The lowest plasmon is taken as the first energy at which ε₁ rises through zero with an ε₂ under 2, or under 5 if that zero is sharp. The strongest peak of energy loss can lie far higher. Over 8 eV ε₁ often grazes zero, so the plasmon can be many eV wide, and another zero could have counted. Its energy hasn't been tested against measurement."], "values": {"unscreened_plasma_energy_of_free_electrons_eV": 5.05, "least_unscreened_plasma_energy_over_polarisations_eV": 4.64, "polarisation_of_plasmon_and_onset": "along c", "lowest_plasmon_eV": 12.07, "interband_onset_eV": null, "reflectance_percent": {"450 nm": 80, "550 nm": 81, "633 nm": 81, "650 nm": 81}, "permittivity_at_633_nm": {"ε1": -32, "ε2": 28}, "interband_ε2": {"0.5 eV": 193, "0.75 eV": 146, "1 eV": 89, "1.25 eV": 60, "1.5 eV": 45, "2 eV": 26, "3 eV": 11, "5 eV": 2.3}, "plasmonic_quality_−ε1/ε2_at_633_nm": 1.1, "colour_CIELAB": {"L*": 92, "a*": 0, "b*": 1, "C*": 1}, "sunlight_absorbed_by_an_opaque_piece_percent": 18, "daylight_through_a_10_nm_film_percent": 13, "width_of_hyperbolic_range_eV": 0.0, "absorption_of_a_small_sphere_in_water_um2_per_um3": {"400 to 700 nm": 6.7, "700 to 1350 nm": 1.7}, "mean_interband_ε2_from_800_to_2500_nm": 101}, "structure": {"cell": {"a": 16.583, "b": 7.518, "c": 7.504}, "sites": [["In", "4a", 0, 0, 0], ["In", "16g", 0.1238, 0.1777, 0.3237], ["Ga", "8f", 0, 0.123, 0.6233], ["Bi", "8d", 0.2164, 0, 0]], "relaxed_in": "r²SCAN+rVV10", "starting_structure": "a calculated one from the Alexandria database"}, "ground_state": {"method": "r²SCAN+rVV10", "program": "dft", "energy_above_hull_meV_per_atom": 70, "magnetic_order": "none"}, "notes_on_the_results": {"notes": ["The free electrons' plasma energy is 5.05 eV (4.6 along a, 5.2 along b and 5.3 along c). The plasmon is given for light polarised along c, where the crystal conducts best. With the transitions between bands, the lowest plasmon lies at 12.07 eV, where that polarisation's ε₁ rises through zero and ε₂, with the free electrons' part, is 0.37.", "For light polarised along c, the ε₂ of the transitions between bands is already over 1 at 0.3 eV, the lowest energy that is looked at, so no onset is given. A clear window, in which it stays under 1 just above the plasmon, is looked for only where the plasmon lies under 5 eV.", "At 633 nm, depending on the polarisation, it reflects 77% along a, 83% along b and 84% along c, a contrast of 7 points.", "The absorption of a small sphere of it in water has no strong, clear peak between 0.5 and 5 eV, but rises to 76 μm² per μm³ by 5 eV. The sphere's plasmon needs ε₁ near −3.5 and a small ε₂.", "The remaining notes are on the crystal's structure and ground state.", "Started from a learned potential's guess instead, DFT relaxes the crystal into another form, with space group Cmce and 26.20 Å³ per atom, which is 5 meV per atom lower."]}, "run_times": {"this_property": ["r²SCAN+rVV10 single point with independent-particle optics (18 atoms, 128 k-points, 64-point k-mesh for the optics, 253 bands, k·p interpolation between the k-points): 1.9 min on 16 vCPUs (Intel Xeon)."]}}